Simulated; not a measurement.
{"formula": "Mg2Pb", "space_group": "Fm-3m", "property": "sound speeds, the Debye temperature, and rough estimates of the thermal conductivity", "method": {"name": "Christoffel's equation for sound, starting from the crystal as relaxed in rev-vdW-DF2", "program": "VASP 6.6.1", "run_in": "rev-vdW-DF2", "by_quantity": ["Debye temperature, longitudinal speed of sound, transverse speed of sound: rev-vdW-DF2, from the elastic constants"], "in_general": "The elastic constants, from strained cells in the ground state's own method, give the speeds and the Debye temperature. Cahill's model gives the conductivity of a glass, and Slack's formula a rough one for the crystal, with no scattering calculated and the anharmonicity guessed from Poisson's ratio. In our test on 51 measured crystals, with r²SCAN's elastic constants, Slack's was typically off by a factor of 2.6, either way. The ground state's own program gives the stresses. Our own scripts fit the elastic constants to them, and apply the published formulas."}, "values": {"longitudinal_sound_speed_of_a_polycrystal_in_km/s": 3.61, "shear_sound_speed_of_a_polycrystal_in_km/s": 2.15, "Debye_mean_of_the_sound_speeds_in_km/s": 2.37, "highest_sound_speed_in_any_direction_in_km/s": 3.73, "lowest_sound_speed_in_any_direction_in_km/s": 1.94, "acoustic_impedance_of_a_polycrystal_in_MRayl": 18.9, "Debye_temperature_from_the_elastic_constants_in_K": 235, "least_lattice_thermal_conductivity_at_300_K_by_Cahill's_model_in_W/(m_K)": 0.47, "lattice_thermal_conductivity_at_300_K_by_Slack's_formula_in_W/(m_K)": null}, "structure": {"cell": {"a": 6.878}, "sites": [["Mg", "8c", 0.25, 0.25, 0.25], ["Pb", "4a", 0, 0, 0]], "relaxed_in": "rev-vdW-DF2", "starting_structure": "a measured one from the Crystallography Open Database"}, "notes_on_the_results": {"notes": ["Sound, from the elastic constants by VASP's rev-vdW-DF2: in a polycrystal 3.61 km/s lengthwise and 2.15 in shear, from a bulk modulus of 36.0 GPa, a shear modulus of 24.1 GPa and a density of 5.22 g/cm³. Its acoustic impedance is 18.9 MRayl.", "The three waves' speeds in km/s are 3.46, 2.30 and 2.30 along a. Over all directions they range from 1.94 to 3.73.", "Debye temperature: 235 K, from a mean speed of 2.37 km/s, which is over the single crystal's directions and weights the slowest waves most.", "Cahill's model gives 0.47 W/(m K) at 300 K for the conductivity that its lattice would have as a glass, which is roughly the least that it could have.", "In rev-vdW-DF2 it is a metal, whose electrons carry and scatter heat, so Slack's estimate is left out."]}, "run_times": {"this_calculation": ["The learned potential PET-OMat, finite-difference Hessian to precondition DFT's relaxation, 2 runs (3 atoms): 7 to 8 s each on 4 vCPUs (AMD EPYC).", "VASP, rev-vdW-DF2 relaxation in a fixed cell for the elastic constants, 2 runs (3 atoms, 15×15×15 k-mesh, 3 steps): 4.6 to 5.2 min each on 16 vCPUs (AMD EPYC).", "Together these used 2.6 vCPU-hours."]}}